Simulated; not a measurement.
{"formula": "La2Ni4PtGe3", "space_group": "P-4m2", "property": "optical response and colour of a metal", "method": {"name": "r²SCAN", "program": "dft", "known_error": "In our tests on 21 metals, its reflectance near 633 nm missed the measured one by 4 percentage points in the median, but by 19 to 28 in copper, TiN and AuAl₂, and in an earlier test by 38 in VN."}, "notes": ["The spectrum is that of independent particles, without local fields or spin–orbit coupling. The free electrons' damping isn't calculated, but taken as 0.1 eV. The transitions between bands are smeared by 0.1 eV, and their lifetimes, which would smooth peaks and dips, are left out.", "A reflectance is a flat surface's at normal incidence, and the colour is that of its mirror reflection in daylight. They and ε are means over polarisations. The film is free-standing and has that mean ε, and the sunlight is AM1.5G. The sphere is far smaller than the wavelength, and a value for a range is a mean over photon energy.", "r²SCAN misplaces the f levels of La, so the transitions from or to them are unreliable.", "The lowest plasmon is taken as the first energy at which ε₁ rises through zero with an ε₂ under 2, or under 5 if that zero is sharp. The strongest peak of energy loss can lie far higher. Over 8 eV ε₁ often grazes zero, so the plasmon can be many eV wide, and another zero could have counted. Its energy hasn't been tested against measurement."], "values": {"unscreened_plasma_energy_of_free_electrons_eV": 4.06, "least_unscreened_plasma_energy_over_polarisations_eV": 2.22, "polarisation_of_plasmon_and_onset": "across c", "lowest_plasmon_eV": 14.42, "interband_onset_eV": null, "reflectance_percent": {"450 nm": 41, "550 nm": 53, "633 nm": 59, "650 nm": 58}, "permittivity_at_633_nm": {"ε1": -5.4, "ε2": 18}, "interband_ε2": {"0.5 eV": 71, "0.75 eV": 32, "1 eV": 25, "1.25 eV": 25, "1.5 eV": 19, "2 eV": 17, "3 eV": 9.6, "5 eV": 8.0}, "plasmonic_quality_−ε1/ε2_at_633_nm": 0.3, "colour_CIELAB": {"L*": 78, "a*": 1, "b*": 12, "C*": 12}, "sunlight_absorbed_by_an_opaque_piece_percent": 42, "daylight_through_a_10_nm_film_percent": 32, "width_of_hyperbolic_range_eV": 0.0, "absorption_of_a_small_sphere_in_water_um2_per_um3": {"400 to 700 nm": 21, "700 to 1350 nm": 6.3}, "mean_interband_ε2_from_800_to_2500_nm": 30}, "structure": {"cell": {"a": 4.187, "c": 9.803}, "sites": [["La", "2g", 0, 0.5, 0.2517], ["Ni", "1a", 0, 0, 0], ["Ni", "1b", 0.5, 0.5, 0], ["Ni", "2g", 0, 0.5, 0.6381], ["Pt", "1c", 0.5, 0.5, 0.5], ["Ge", "1d", 0, 0, 0.5], ["Ge", "2g", 0, 0.5, 0.8809]], "relaxed_in": "r²SCAN", "starting_structure": "a calculated one from the Alexandria database"}, "ground_state": {"method": "r²SCAN", "program": "dft", "energy_above_hull_meV_per_atom": 60, "magnetic_order": "none"}, "notes_on_the_results": {"notes": ["The free electrons' plasma energy is 4.06 eV (4.7 across c and 2.2 along c). The plasmon is given for light polarised across c, where the crystal conducts best. That polarisation's ε₁ first rises through zero at 2.86 eV, but with an ε₂ of 9.7 that is too damped to count as a plasmon. The lowest zero that is sharp, or has little loss, is the plasmon at 14.42 eV.", "Up to 8 eV, the mean ε₂ of the transitions between bands has a local peak of 8.1 at 6.8 eV. For light polarised across c, the ε₂ of the transitions between bands is already over 1 at 0.3 eV, the lowest energy that is looked at, so no onset is given. A clear window, in which it stays under 1 just above the plasmon, is looked for only where the plasmon lies under 5 eV.", "The absorption of a small sphere of it in water has no strong, clear peak between 0.5 and 5 eV, but rises to 57 μm² per μm³ by 5 eV. The sphere's plasmon needs ε₁ near −3.5 and a small ε₂.", "From 6.29 eV to 6.75 eV, ε₁ is negative for one polarisation and positive for another, and that is the widest of several such stretches. But to count as hyperbolic it has to be larger in size than ε₂ in both, and no such range is 0.05 eV wide. Within that stretch it comes nearest at 6.56 eV, where ε is −0.62 + 6.7i across c and 1.8 + 7.4i along c."]}, "run_times": {"this_property": ["r²SCAN single point with independent-particle optics (10 atoms, 384 k-points, 192-point k-mesh for the optics, 182 bands, k·p interpolation between the k-points): 2.3 min on 4 vCPUs (AMD EPYC)."]}}